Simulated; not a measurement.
{"formula": "ZnGeP2", "space_group": "I-42d", "property": "the optical frequencies, with the atoms that move in each", "method": {"name": "lattice dynamics at Γ, starting from the crystal as relaxed in revPBE+D3", "program": "our DFT code", "run_in": "revPBE+D3", "as_run": ["Our DFT code calculated the vibrations at Γ by perturbation theory in revPBE+D3, for the relaxed crystal."], "in_general": "The harmonic frequencies at the zone centre of the primitive cell are calculated in the ground state's own method and magnetic order, for a metal or an insulator. They leave out the longitudinal shift, anharmonicity and the rest of the zone, so they can't show that a crystal is stable. Against 15 or more crystals' measurements, r²SCAN's and HSE06's highest frequency was typically 2 or 3% off, more if soft. Our DFT code gives the force constants, or VASP the forces on displaced atoms, from which our own scripts take them. The scripts impose the crystal's symmetry and the acoustic sum rule, and find the modes."}, "notes": ["Our DFT code calculated the vibrations at Γ by perturbation theory in revPBE+D3, for the relaxed crystal."], "structure": {"cell": {"a": 5.401, "c": 10.64}, "sites": [["Zn", "4a", 0, 0, 0], ["Ge", "4b", 0, 0, 0.5], ["P", "8d", 0.2524, 0.25, 0.125]], "relaxed_in": "revPBE+D3", "starting_structure": "a measured one from the Crystallography Open Database"}, "values": {"lowest_optical_vibration_at_Γ_in_cm⁻¹": 88, "highest_vibration_at_Γ_without_the_longitudinal_shift_in_cm⁻¹": 405}, "notes_on_the_results": {"notes": ["Optical vibrations at Γ in cm⁻¹, each with the element that has the largest share of its kinetic energy: 88 (×2, 58% Zn), 117 (47% Zn), 120 (61% Zn), 136 (×2, 52% Ge), 212 (×2, 55% Zn), 249 (63% Ge), 331 (100% P), 335 (100% P), 345 (×2, 77% P), 350 (73% P), 370 (100% P), 375 (×2, 71% P), 389 (×2, 75% P), 396 (84% P), 405 (81% P). In a polar crystal these are the transverse frequencies.", "Each element's frequency in cm⁻¹, if one of its atoms moved in every primitive cell, all in step, with the other atoms held, as a root mean square over sites and directions: Zn 185, Ge 227 and P 334. The root mean square of all the frequencies at Γ, with the three acoustic ones as zero, is 278 cm⁻¹."]}, "run_times": {"this_calculation": ["Our DFT code, revPBE+D3 DFPT Γ-point phonons with their ground state (8 atoms, 147 k-points): 24 s on 16 vCPUs (Intel Xeon)."]}}